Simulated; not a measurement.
{"formula": "C11H12N4", "space_group": "C2/c", "property": "Bader charges", "method": {"name": "r²SCAN+rVV10, with Bader's analysis of the density", "program": "our DFT code", "known_error": "In our tests on over 100 crystals, our DFT code's and VASP's mean charges of an element differed by 0.01 e in the median, and by about 0.3 e at most, in perchlorates, where our DFT code's match a calculation with all the electrons."}, "notes": ["Sites are numbered by element in the order of the structure's list, and are given only where an element's atoms differ by 0.05 e or more.", "A Bader charge is not an oxidation state: in a salt it's usually smaller, and in an alloy it also counts how the atoms share the space.", "Our own script averages the atoms' charges, and gives any maximum of the density on a bond between two like atoms of a non-metal or metalloid to those atoms.", "The remaining notes are on the crystal's structure and ground state.", "In a crystal of molecules, the gap in r²SCAN+rVV10 was typically 35 to 45% narrower than by G₀W₀ in our tests."], "structure": {"cell": {"a": 15.076, "b": 8.213, "c": 7.919, "beta": 90.35}, "sites": [["C", "4e", 0, 0.0091, 0.25], ["C", "8f", 0.0622, 0.2491, 0.8517], ["C", "8f", 0.0676, 0.2678, 0.3126], ["C", "8f", 0.0708, 0.0998, 0.3191], ["C", "8f", 0.1476, 0.2934, 0.755], ["C", "8f", 0.2065, 0.3853, 0.8639], ["H", "8f", 0.0301, 0.3622, 0.8903], ["H", "8f", 0.0793, 0.1808, 0.9654], ["H", "8f", 0.1238, 0.3364, 0.3611], ["H", "8f", 0.1287, 0.0421, 0.3737], ["H", "8f", 0.1316, 0.3694, 0.6456], ["H", "8f", 0.1819, 0.1845, 0.7098], ["N", "4e", 0, 0.3556, 0.25], ["N", "4e", 0, 0.8427, 0.25], ["N", "8f", 0.2493, 0.4604, 0.957]], "relaxed_in": "r²SCAN+rVV10", "starting_structure": "a measured one from the Crystallography Open Database"}, "values": {"mean_charges_e": {"C": 0.39, "H": 0.08, "N": -1.32}, "charges_of_unlike_sites_e": {"C1": 0.45, "C2": 0.4, "C3": 0.53, "C4": -0.05, "C5": 0.09, "C6": 0.96, "H1": 0.07, "H2": 0.07, "H3": 0.04, "H4": 0.1, "H5": 0.09, "H6": 0.11, "N1": -1.31, "N2": -1.28, "N3": -1.34}, "mean_basin_volumes_Å3": {"C": 9.2, "H": 5.9, "N": 17.9}}, "ground_state": {"method": "r²SCAN+rVV10", "program": "our DFT code", "energy_above_hull_meV_per_atom": 228, "magnetic_order": "none"}, "notes_on_the_results": {"notes": ["The remaining notes are on the crystal's structure and ground state.", "Its volume ends 7% smaller than in the measured structure from which it began. The calculation leaves out thermal and zero-point expansion."]}, "run_times": {"this_property": ["Our DFT code, r²SCAN+rVV10 single point with Bader charges (54 atoms, 90 k-points): 20 s on 16 vCPUs (Intel Xeon)."]}}